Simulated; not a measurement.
{"formula": "Ge7Si9", "space_group": "Pm", "property": "self-trapping of a carrier as a small polaron", "of": {"carrier": "electron"}, "method": {"name": "r²SCAN supercell at one k-point, searched from several distortions in PBEsol, with the carrier's self-interaction avoided by taking its energy from an orbital of the distorted, neutral cell and its forces from a run with a twentieth of it", "program": "VASP 6.6.1, with our DFT code for the permittivities", "known_error": "In 34 cases in oxides and halides, of which only three were free holes, it agreed with measurement on whether a carrier traps itself."}, "notes": ["A starting distortion around a single atom was calculated for Si, and for no other element.", "Only a few of the crystal's bonds and sites were distorted, so a trap elsewhere isn't ruled out."], "values": {"trapping_energy_eV": 0.0}, "structure": {"cell": {"a": 11.069, "b": 3.915, "c": 15.656, "beta": 90}, "sites": [["Ge", "1a", 0, 0, 0], ["Ge", "1a", 0.0033, 0, 0.4967], ["Ge", "1a", 0.0076, 0, 0.2487], ["Ge", "1a", 0.1261, 0, 0.6267], ["Ge", "1a", 0.1308, 0, 0.8733], ["Ge", "1a", 0.4998, 0, 0.4986], ["Ge", "1a", 0.6266, 0, 0.6267], ["Ge", "1a", 0.6306, 0, 0.3724], ["Ge", "1b", 0.253, 0.5, 0.1226], ["Ge", "1b", 0.2568, 0.5, 0.6262], ["Ge", "1b", 0.3813, 0.5, 0.2502], ["Ge", "1b", 0.3837, 0.5, 0.9964], ["Ge", "1b", 0.7574, 0.5, 0.625], ["Ge", "1b", 0.8768, 0.5, 0.2483], ["Si", "1a", 0.1286, 0, 0.1228], ["Si", "1a", 0.1329, 0, 0.3737], ["Si", "1a", 0.5038, 0, 0.7532], ["Si", "1a", 0.5066, 0, 0.2467], ["Si", "1a", 0.5094, 0, 0.9981], ["Si", "1a", 0.6292, 0, 0.123], ["Si", "1a", 0.6314, 0, 0.8745], ["Si", "1a", 1.0005, 0, 0.7511], ["Si", "1b", 0.2536, 0.5, 0.3751], ["Si", "1b", 0.2565, 0.5, 0.8725], ["Si", "1b", 0.3753, 0.5, 0.4983], ["Si", "1b", 0.3824, 0.5, 0.7516], ["Si", "1b", 0.751, 0.5, 0.1225], ["Si", "1b", 0.7534, 0.5, 0.874], ["Si", "1b", 0.7551, 0.5, 0.3749], ["Si", "1b", 0.8739, 0.5, 0.9989], ["Si", "1b", 0.8781, 0.5, 0.4972], ["Si", "1b", 0.8799, 0.5, 0.7521]], "relaxed_in": "r²SCAN", "starting_structure": "a calculated one from the Open Quantum Materials Database"}, "ground_state": {"method": "r²SCAN", "program": "our DFT code", "energy_above_hull_meV_per_atom": 9, "magnetic_order": "none"}, "notes_on_the_results": {"notes": ["The supercell has 96 atoms, and its images lie 11.1 Å apart. In that cell, at one mean-value k-point, away from Γ, VASP relaxed two starting distortions with PBEsol, in which none bound the electron, and then the likeliest of them with r²SCAN. In r²SCAN, at that k-point, the undistorted cell's lowest empty orbital is 63% on Ge and 37% on Si, counting only what lies within spheres about the atoms, which would miss much of it if it is s-like.", "No self-trapped electron was found. From the likeliest starting structure it spread too far to count as localised in both functionals, even when the forces that it exerts on the atoms were artificially increased. So the trapping energy is given as 0. A large polaron, wider than the cell, isn't ruled out.", "The remaining notes are on the crystal's structure and ground state.", "At its size, the gap in r²SCAN is typically 20 to 40% too narrow, by our tests, and can be under half the real one."]}, "run_times": {"this_property": ["Our DFT code, r²SCAN single point (32 atoms, 12 k-points): 28 s on 4 vCPUs (Intel Xeon).", "Our DFT code, r²SCAN DFPT Γ-point phonons, permittivity and Born charges with their ground state (32 atoms, 36 k-points, 144-point k-mesh for the field's response in a reduced basis): 2.4 h on 16 vCPUs (Intel Xeon).", "Our DFT code, r²SCAN DFPT permittivity and Born charges with their ground state (32 atoms, 162 k-points, 384-point k-mesh for the density and further k-points of its own for the field's response): 10 min on 32 vCPUs (Intel Xeon)."]}}